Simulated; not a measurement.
{"formula": "NbWZn4", "space_group": "F-43m", "property": "electric field gradients and quadrupole couplings", "method": {"name": "r²SCAN", "program": "dft", "known_error": "In our tests on 74 crystals, 83 quadrupole couplings of various elements lay typically 10% from the measured ones, and within 25% four times in five, though small ones can be far off."}, "notes": ["The gradients are for atoms at rest. Vzz is the tensor's principal value of largest size. A coupling is the size of eQVzz/h, for the isotope's tabulated quadrupole moment Q (Stone, IAEA, INDC(NDS)-0833, 2021).", "Spin–orbit coupling is left out, which can move the gradients at and beside W. In our tests it moved some heavy elements' by next to nothing, and Bi's in Bi₂Se₃ by over half."], "values": {"sites": {"Nb": {"Vzz_1e21_V_per_m2": 0.0}, "W": {"Vzz_1e21_V_per_m2": 0.0}, "Zn": {"Vzz_1e21_V_per_m2": 2.87, "asymmetry": 0.0, "Vzz_axis": "along ⟨111⟩", "isotope": "67Zn", "quadrupole_coupling_size_MHz": 8.46, "highest_NQR_line_MHz": 2.54}}}, "structure": {"cell": {"a": 6.97}, "sites": [["Nb", "4a", 0, 0, 0], ["W", "4c", 0.25, 0.25, 0.25], ["Zn", "16e", 0.6246, 0.6246, 0.6246]], "relaxed_in": "r²SCAN", "starting_structure": "a calculated one from the Alexandria database"}, "ground_state": {"method": "r²SCAN", "program": "dft", "energy_above_hull_meV_per_atom": 49, "magnetic_order": "none"}, "notes_on_the_results": {"notes": ["Among the atoms of Zn, Vzz lies along 4 different directions."]}, "run_times": {"this_property": ["r²SCAN single point with electric field gradients, 2 runs (6 atoms): 19 s (13×13×13 k-mesh) and 34 s (17×17×17 k-mesh) on 4 vCPUs (Intel Xeon)."]}}